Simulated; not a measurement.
{"formula": "Ca4IrAg", "space_group": "C2/c", "property": "electric field gradients and quadrupole couplings", "method": {"name": "r²SCAN", "program": "dft", "known_error": "These runs use's own PAW data, which differ from the ground state's."}, "notes": ["The gradients are for atoms at rest. Vzz is the tensor's principal value of largest size. A coupling is the size of eQVzz/h, for the isotope's tabulated quadrupole moment Q (Stone, IAEA, INDC(NDS)-0833, 2021). A site's number counts its element's sites in the structure's order.", "Spin–orbit coupling is left out, which can move the gradients at and beside Ir. In our tests it moved some heavy elements' by next to nothing, and Bi's in Bi₂Se₃ by over half."], "caution": "Some of these results are doubtful; see the notes after them.", "values": {"sites": {"Ca1": {"Vzz_1e21_V_per_m2": -2.21, "asymmetry": 0.16, "isotope": "43Ca", "quadrupole_coupling_size_MHz": 2.18, "highest_NQR_line_MHz": 0.466}, "Ca2": {"Vzz_1e21_V_per_m2": -2.48, "asymmetry": 0.74, "isotope": "43Ca", "quadrupole_coupling_size_MHz": 2.44, "highest_NQR_line_MHz": 0.493}, "Ir": {"Vzz_1e21_V_per_m2": -30.6, "asymmetry": 0.11, "Vzz_axis": "along c (towards a neighbouring Ir)", "isotope": "191Ir", "quadrupole_coupling_size_MHz": 603, "highest_NQR_line_MHz": 302}, "Ag": {"Vzz_1e21_V_per_m2": 3.15, "asymmetry": 0.76}}}, "structure": {"cell": {"a": 9.296, "b": 13.641, "c": 6.404, "beta": 121.15}, "sites": [["Ca", "8f", 0.1156, 0.1691, 0.086], ["Ca", "8f", 0.2125, 0.4377, 0.2898], ["Ir", "4e", 0, 0.0008, 0.25], ["Ag", "4e", 0, 0.637, 0.25]], "relaxed_in": "r²SCAN", "starting_structure": "a calculated one from the Alexandria database"}, "ground_state": {"method": "r²SCAN", "program": "dft", "energy_above_hull_meV_per_atom": 1, "magnetic_order": "none"}, "notes_on_the_results": {"notes": ["By Löwdin's projections in the DFT code, Ir's d orbitals hold 8.34 electrons, and dxy + dx²−y² − (dxz + dyz)/2 − dz² is +0.12, with z along the axis of Vzz. These counts move charge from anions to cations, so they compare only between sites with like neighbours, and to about 0.03 electron. A positive imbalance makes Vzz more positive, but uneven p orbitals, which aren't counted, often outweigh it.", "The gradient at Ir is less sure than the known error says.", "At Ca1, Ca2 and Ag, a coarser mesh of k-points may change the gradient by up to a quarter, or by 0.04 × 10²¹ V/m² where it is small."]}, "run_times": {"this_property": ["r²SCAN single point with electric field gradients (12 atoms, 576 k-points): 3.6 min on 4 vCPUs (Intel Xeon).", "r²SCAN single point with electric field gradients on a coarser k-mesh as a check (12 atoms, 288 k-points): 74 s on 4 vCPUs (Intel Xeon).", "r²SCAN single point (12 atoms, 288 k-points): 21 s on 16 vCPUs (AMD EPYC).", "Together these used 25 vCPU-minutes."]}}